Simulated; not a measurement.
{"formula": "PrGeBO5", "space_group": "P3_1", "property": "dielectric response", "method": {"name": "r²SCAN perturbation theory, at 0 K", "program": "our DFT code", "known_error": "In our tests against measurements, in r²SCAN, electronic permittivities of main-group and closed-shell compounds were typically 4% too high (65 crystals), and static ones under 20 were 4% off (85, mostly measured at room temperature); in oxides with 4f in the core, three electronic ones were within 7% and four static ones under 30 were 1 to 22% off."}, "notes": ["The indices and the reflectance, at normal incidence, hold well below the gap and above the vibrations, and the polarisability is by Clausius and Mossotti's relation. A single permittivity is a mean over directions, and the single index and the reflectance follow from the mean electronic permittivity. The principal indices are listed lowest first, and the birefringence is their spread.", "Tensors have x along a and y in the plane of a and b, and a Born tensor is that of the atom at its site's listed position, with a row for each direction of the field. An element's sites are numbered in the structure's order.", "The listed frequencies are harmonic, at Γ and transverse, with each degenerate set given once. Stability away from Γ wasn't calculated.", "The static permittivity is for a cell that keeps its shape, so it leaves out any part from a piezoelectric strain.", "The remaining notes are on the crystal's structure and ground state.", "Pr is calculated as trivalent, with its 4f electrons held in the core, so their moment and levels are left out. Its PAW file is pslibrary's, regenerated with an added f projector that was set by agreement with VASP.", "Pr's filled 4f level can really lie above the anions' bands, and narrow the gap greatly.", "The gap in r²SCAN is usually too narrow, unless a real 4f level lies inside it."], "values": {"static_permittivity": 10.4, "electronic_permittivity": 3.43, "ionic_permittivity": 7.01, "refractive_index": 1.85, "principal_refractive_indices": [1.836, 1.836, 1.885], "birefringence": 0.049, "reflectance_below_the_gap": 0.089, "electronic_polarisability_Å3_per_formula_unit": 10.2, "static_permittivity_tensor": [[10.0, 0, 0], [0, 10.0, 0], [0, 0, 11.3]], "electronic_permittivity_tensor": [[3.37, 0, 0], [0, 3.37, 0], [0, 0, 3.55]], "born_charges_e": [{"site": "Pr", "mean": 4.05, "tensor": [[4.27, 0.26, -0.03], [0.29, 3.85, -0.17], [-0.2, -0.28, 4.05]]}, {"site": "Ge", "mean": 3.28, "tensor": [[3.24, 0.06, 0.03], [0.01, 2.98, -0.11], [0.09, -0.11, 3.61]]}, {"site": "B", "mean": 2.57, "tensor": [[2.52, 0.09, 0], [0.1, 2.72, 0.16], [0.1, 0.2, 2.47]]}, {"site": "O1", "mean": -1.89, "tensor": [[-1.44, 0.33, -0.02], [0.38, -1.94, -0.56], [-0.02, -0.61, -2.28]]}, {"site": "O2", "mean": -2.01, "tensor": [[-1.3, -0.33, -0.07], [-0.39, -2.54, -0.19], [-0.08, -0.12, -2.19]]}, {"site": "O3", "mean": -1.99, "tensor": [[-2.14, 0.37, 0.39], [0.25, -2.1, -0.15], [0.32, -0.28, -1.73]]}, {"site": "O4", "mean": -1.98, "tensor": [[-2.58, 0.18, 0.05], [0.3, -1.64, -0.19], [0.15, -0.13, -1.72]]}, {"site": "O5", "mean": -2.03, "tensor": [[-1.32, 0.34, 0.08], [0.36, -2.56, -0.17], [0.06, -0.07, -2.21]]}], "infrared_active_frequencies_cm-1": [92, 94, 96, 113, 116, 126, 157, 168, 176, 188, 191, 208, 222, 236, 257, 268, 295, 304, 318, 329, 342, 373, 392, 401, 431, 458, 503, 506, 551, 618, 630, 696, 724, 737, 782, 799, 805, 825, 848, 859, 865, 916, 950, 984, 1001, 1106], "permittivity_that_each_adds": [0.03, 0.15, 0.12, 0.06, 0.26, 0.07, 0.04, 1.78, 1.06, 0.29, 0.12, 0.03, 0.01, 0.03, 0.18, 0.0, 0.6, 0.01, 0.0, 0.05, 0.23, 0.32, 0.07, 0.07, 0.17, 0.0, 0.04, 0.04, 0.01, 0.04, 0.02, 0.08, 0.3, 0.06, 0.13, 0.05, 0.02, 0.02, 0.03, 0.01, 0.01, 0.08, 0.14, 0.16, 0.02, 0.01], "other_optical_frequencies_cm-1": [], "highest_polar_longitudinal_frequency_cm-1": 1110}, "structure": {"cell": {"a": 6.983, "c": 6.802}, "sites": [["Pr", "3a", 0.0021, 0.4156, 0], ["Ge", "3a", 0.4226, 0.0066, 0.1673], ["B", "3a", 0.0163, 0.8996, 0.9697], ["O", "3a", 0.02, 0.0646, 0.1019], ["O", "3a", 0.138, 0.6126, 0.6762], ["O", "3a", 0.1564, 0.3508, 0.3439], ["O", "3a", 0.3259, 0.1411, 0.3278], ["O", "3a", 0.5474, 0.3892, 0.6535]], "relaxed_in": "r²SCAN", "starting_structure": "a calculated one from the Materials Project"}, "ground_state": {"method": "r²SCAN", "program": "our DFT code", "energy_above_hull_meV_per_atom": 0, "magnetic_order_without_4f_moments": "none"}, "notes_on_the_results": {"notes": ["Of the 7.01 that the ions add to the mean permittivity, 1.78 comes from the vibration at 168 cm⁻¹ (kinetic energy 61% O and 30% Pr), 1.06 from that at 176 cm⁻¹ (56% Pr and 33% O) and 0.60 from that at 295 cm⁻¹ (62% O and 33% Ge). The lowest vibration that adds 0.1 or more is at 94 cm⁻¹ (46% Ge, 33% Pr and 20% O), and adds 0.15. The polar vibrations' mean frequency, weighted by what each adds and taken over inverse squares, is 193 cm⁻¹.", "The lowest optical vibration's kinetic energy is 57% Pr, 26% O and 16% Ge, and the highest one's 58% B and 42% O."]}, "run_times": {"this_property": ["Our DFT code, r²SCAN DFPT Γ-point phonons, permittivity and Born charges with their ground state (24 atoms, 4×4×4 k-mesh): 21 min on 16 vCPUs (AMD EPYC)."]}}